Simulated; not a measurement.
{"formula": "Ca2ZnGa", "space_group": "P4/mmm", "property": "optical response and colour of a metal", "method": {"name": "r²SCAN", "program": "dft", "known_error": "In our tests on 21 metals, its reflectance near 633 nm missed the measured one by 4 percentage points in the median, but by 19 to 28 in copper, TiN and AuAl₂, and in an earlier test by 38 in VN."}, "notes": ["The spectrum is that of independent particles, without local fields or spin–orbit coupling. The free electrons' damping isn't calculated, but taken as 0.1 eV. The transitions between bands are smeared by 0.1 eV, and their lifetimes, which would smooth peaks and dips, are left out.", "A reflectance is a flat surface's at normal incidence, and the colour is that of its mirror reflection in daylight. They and ε are means over polarisations. The film is free-standing and has that mean ε, and the sunlight is AM1.5G. The sphere is far smaller than the wavelength, and a value for a range is a mean over photon energy. The dip is the lowest clear local minimum from 390 to 750 nm, and its place is only rough.", "The lowest plasmon is taken as the first energy at which ε₁ rises through zero with an ε₂ under 2, or under 5 if that zero is sharp. The strongest peak of energy loss can lie far higher. Over 8 eV ε₁ often grazes zero, so the plasmon can be many eV wide, and another zero could have counted. Its energy hasn't been tested against measurement."], "values": {"unscreened_plasma_energy_of_free_electrons_eV": 4.74, "least_unscreened_plasma_energy_over_polarisations_eV": 4.02, "polarisation_of_plasmon_and_onset": "along c", "lowest_plasmon_eV": 11.14, "interband_onset_eV": null, "reflectance_percent": {"450 nm": 56, "550 nm": 54, "633 nm": 62, "650 nm": 62}, "permittivity_at_633_nm": {"ε1": -7.6, "ε2": 12}, "dip_in_reflectance": {"wavelength_nm": 530, "reflectance_percent": 52}, "interband_ε2": {"0.5 eV": 155, "0.75 eV": 37, "1 eV": 14, "1.25 eV": 9.8, "1.5 eV": 11, "2 eV": 11, "3 eV": 7.5, "5 eV": 5.1}, "plasmonic_quality_−ε1/ε2_at_633_nm": 0.64, "colour_CIELAB": {"L*": 80, "a*": 5, "b*": 0, "C*": 5}, "sunlight_absorbed_by_an_opaque_piece_percent": 32, "daylight_through_a_10_nm_film_percent": 37, "width_of_hyperbolic_range_eV": 0.0, "absorption_of_a_small_sphere_in_water_um2_per_um3": {"400 to 700 nm": 26, "700 to 1350 nm": 6.6}, "mean_interband_ε2_from_800_to_2500_nm": 32}, "structure": {"cell": {"a": 5.201, "c": 3.593}, "sites": [["Ca", "2e", 0, 0.5, 0.5], ["Zn", "1a", 0, 0, 0], ["Ga", "1c", 0.5, 0.5, 0]], "relaxed_in": "r²SCAN", "starting_structure": "a calculated one from the Alexandria database"}, "ground_state": {"method": "r²SCAN", "program": "dft", "energy_above_hull_meV_per_atom": 36, "magnetic_order": "none"}, "notes_on_the_results": {"notes": ["The free electrons' plasma energy is 4.74 eV (4.0 across c and 5.9 along c). The plasmon is given for light polarised along c, where the crystal conducts best. With the transitions between bands, the lowest plasmon lies at 11.14 eV, where that polarisation's ε₁ rises through zero and ε₂, with the free electrons' part, is 0.35.", "Up to 8 eV, the mean ε₂ of the transitions between bands has local peaks of 179 at 0.4 eV, 14 at 1.7 eV and 5.1 at 5.0 eV. For light polarised along c, the ε₂ of the transitions between bands is already over 1 at 0.3 eV, the lowest energy that is looked at, so no onset is given. A clear window, in which it stays under 1 just above the plasmon, is looked for only where the plasmon lies under 5 eV.", "At 633 nm, depending on the polarisation, it reflects 61% across c and 64% along c, a contrast of 3 points.", "The absorption of a small sphere of it in water has no strong, clear peak between 0.5 and 5 eV, but rises to 93 μm² per μm³ by 5 eV. The sphere's plasmon needs ε₁ near −3.5 and a small ε₂.", "From 0.3 eV, the lowest energy that is looked at, to 0.42 eV, ε₁ is negative for one polarisation and positive for another. But to count as hyperbolic it has to be larger in size than ε₂ in both, and no such range is 0.05 eV wide. Within that stretch it comes nearest at 0.36 eV, where ε is 38 + 203i across c and −269 + 216i along c."]}, "run_times": {"this_property": ["r²SCAN single point with independent-particle optics (4 atoms, 588 k-points, 294-point k-mesh for the optics, 62 bands, k·p interpolation between the k-points): 21 s on 4 vCPUs (Intel Xeon)."]}}